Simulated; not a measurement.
{"formula": "SrCrSn(PO4)3", "space_group": "R-3", "property": "band gap", "method": {"name": "HSE06, without phonons or spin–orbit coupling, but for the values that name the coupling", "program": "dft", "known_error": "In our tests on 44 magnetic insulators of 3d metals, HSE06 missed the measured gap, mostly an edge of absorption, by 0.7 eV on average, and was usually too wide."}, "notes": ["Excitations within a partly filled d shell can absorb light far below this gap.", "That is with the moments along c, and is only an estimate, since a magnet's band edges may be other states in the two methods.", "Coordinates of k are in the reciprocal axes of the conventional cell.", "The remaining notes are on the crystal's structure and ground state.", "r²SCAN+U can choose the wrong magnetic order, or give one to a crystal that really has none."], "values": {"band_gap_eV": 5.38, "gap_type": "indirect, but nearly direct", "valence_top_at": "Γ", "conduction_bottom_at": "zone-boundary point k = (0, 0.5, 1)", "least_direct_gap_eV": 5.39, "least_direct_gap_at": "zone-boundary point k = (0, 0.5, 1)", "band_gap_with_spin_orbit_eV": 5.37, "sizes_of_the_largest_moments_within_atomic_spheres_μB": {"Cr": 2.46}}, "structure": {"cell": {"a": 8.344, "c": 22.941}, "sites": [["Sr", "3a", 0, 0, 0], ["Sr", "3b", 0, 0, 0.5], ["Cr", "6c", 0, 0, 0.1511], ["Sn", "6c", 0, 0, 0.352], ["P", "18f", 0.004, 0.2916, 0.7522], ["O", "18f", 0.0174, 0.2145, 0.6924], ["O", "18f", 0.0273, 0.8308, 0.5881], ["O", "18f", 0.0703, 0.8489, 0.1986], ["O", "18f", 0.0706, 0.8629, 0.9049]], "relaxed_in": "r²SCAN+U (U = 1 eV on Cr)", "starting_structure": "a calculated one from the Open Quantum Materials Database"}, "ground_state": {"method": "r²SCAN+U", "program": "dft", "energy_above_hull_meV_per_atom": 3, "band_gap_eV": 3.83, "band_gap_with_spin_orbit_eV": 3.82, "magnetic_order": "antiferromagnetic"}, "notes_on_the_results": {"notes": ["The gap with spin–orbit coupling is HSE06's, less the 0.01 eV that the coupling takes from the gap in r²SCAN+U on this structure."]}, "run_times": {"this_property": ["HSE06 single point with band energies (36 atoms, 16 k-points, bands at 2 k-points, spin-polarised): 1.9 min on 16 vCPUs (AMD EPYC)."]}}